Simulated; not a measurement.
{"formula": "C8H10O5", "space_group": "P2_1", "property": "effective masses", "method": {"name": "r²SCAN+rVV10 without spin–orbit coupling or phonons, as the bare bands' conductivity masses, averaged over each edge's carriers at 300 K", "program": "The DFT code and BoltzTraP2 26.3.1"}, "notes": ["A carrier's mass is the harmonic mean over directions.", "The distance to the next band is the least at one k-point, among the states within 0.1 eV of the edge.", "A density-of-states mass gives the effective density of states at 300 K, and can lie under the conductivity mass where a band isn't parabolic.", "Coordinates of k are in the reciprocal axes of the conventional cell.", "The remaining notes are on the crystal's structure and ground state.", "In a crystal of molecules, the gap in r²SCAN+rVV10 was typically 35 to 45% narrower than by G₀W₀ in our tests."], "caution": "Some of these results are doubtful; see the notes after them.", "structure": {"cell": {"a": 8.519, "b": 4.444, "c": 10.851, "beta": 112.73}, "sites": [["C", "2a", 0.0001, 0, 0.1738], ["C", "2a", 0.0128, 0.5883, 0.6971], ["C", "2a", 0.1573, 0.4268, 0.9393], ["C", "2a", 0.1514, 0.4172, 0.6701], ["C", "2a", 0.3164, 0.416, 0.9165], ["C", "2a", 0.3147, 0.4047, 0.7925], ["C", "2a", 0.4047, 0.5354, 0.3449], ["C", "2a", 0.4759, 0.3312, 0.7775], ["H", "2a", 0.0465, 0.8275, 0.7076], ["H", "2a", 0.1041, 0.0996, 0.1538], ["H", "2a", 0.1062, 0.1867, 0.641], ["H", "2a", 0.1514, 0.8892, 0.4683], ["H", "2a", 0.1639, 0.4726, 0.039], ["H", "2a", 0.1823, 0.3819, 0.503], ["H", "2a", 0.3397, 0.3762, 0.2651], ["H", "2a", 0.3192, 0.7184, 0.3442], ["H", "2a", 0.4357, 0.3961, 1.0021], ["H", "2a", 0.4521, 0.4203, 0.4407], ["O", "2a", 0.0346, 0.1937, 0.8684], ["O", "2a", 0.1484, 0.0648, 0.4125], ["O", "2a", 0.1749, 0.5522, 0.5592], ["O", "2a", 0.3828, 0.9073, 0.1465], ["O", "2a", 0.4467, 0.1515, 0.6715]], "relaxed_in": "r²SCAN+rVV10", "starting_structure": "a measured one from the Crystallography Open Database"}, "values": {"electron_mass_mₑ": 10, "electron_masses_by_direction_mₑ": {"normal to the bc plane": 7.9, "along b": 8.8, "along c": 18}, "electron_density_of_states_mass_mₑ": 6.6, "effective_density_of_conduction_states_at_300_K_per_cm3": 4.3e+20, "conduction_bottom_at": "zone-boundary point k = (0, 0, 0.5)", "distance_to_the_next_conduction_band_eV": 0.26, "hole_mass_mₑ": 11, "hole_masses_by_direction_mₑ": {"along b": 9.2, "at 10° from a": 9.5, "at 10° from the normal to the ab plane": 18}, "hole_density_of_states_mass_mₑ": 9.5, "effective_density_of_valence_states_at_300_K_per_cm3": 7.3e+20, "valence_top_at": "near k = (0.5, 0.38, −0.01)", "distance_to_the_next_valence_band_eV": 0.0}, "ground_state": {"method": "r²SCAN+rVV10", "program": "dft", "energy_above_hull_meV_per_atom": 297, "magnetic_order": "none"}, "notes_on_the_results": {"notes": ["HSE06 puts the valence top at zone-boundary point k = (0, 0, 0.5), so the holes' masses may differ from these.", "The remaining notes are on the crystal's structure and ground state.", "Its volume ends 6% smaller than in the measured structure from which it began. The calculation leaves out thermal and zero-point expansion."], "on_the_method": {"known_error": "We have no test on crystals of molecules or on bands as narrow as its electrons' and holes', whose masses depend strongly on the functional, and whose real carriers often hop as small polarons."}}, "run_times": {"this_property": ["r²SCAN+rVV10 single point with band energies, 6 runs (46 atoms, 32 k-points): from 7 s (bands at 1 k-point) to 53 s (bands at 320 k-points) on 16 vCPUs (AMD EPYC), summing to 2.8 min.", "BoltzTraP2, band interpolation and Boltzmann transport (46 atoms, 7 bands, 288 irreducible k-points): 5 s on 4 vCPUs (AMD EPYC).", "Together these used 45 vCPU-minutes."]}}